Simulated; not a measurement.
{"formula": "Cs2PaPuS4", "space_group": "P2/m", "property": "plasma frequency and Fermi velocity", "method": {"name": "r²SCAN+rVV10", "program": "The DFT code and BoltzTraP2 26.3.1", "known_error": "In our tests on 28 metals, its plasma frequencies missed the measured ones by 13% in the median and were mostly too high, most of all in the magnets Fe and FeSn, at 1.7 and 2.6 times the measured."}, "notes": ["BoltzTraP2 interpolated the bands from 650 irreducible k-points. The sums over the Fermi surface are at 300 K, without spin–orbit coupling. The plasma frequency is Drude's, unscreened. All electrons are taken to have one mean free path λ, which isn't calculated. Correlations that make electrons heavier are left out.", "In reality an actinide's 5f bands are much changed by spin–orbit coupling and by correlation, which are left out, so these figures are only a rough guide wherever those bands reach the Fermi level.", "These are the figures of the magnetic order that is given, and can change much with that order.", "The remaining notes are on the crystal's structure and ground state.", "Few compounds of Pa have been made, so a missing competing phase is likelier than usual.", "A partly filled 5f shell has several states in r²SCAN, and a calculation can end in one that is up to 0.1 eV per atom above the lowest, with another gap and another ranking of the magnetic orders.", "The ground state's moments on protactinium and plutonium are the spins alone, without the orbital moments that spin–orbit coupling brings. The real moments on protactinium and plutonium, and their order, may be quite different, or they may vanish.", "r²SCAN puts the filled 5f levels of protactinium and plutonium too high and the empty ones too low, which can close a gap, and then makes its magnetic order unreliable.", "r²SCAN+rVV10 can give a metal moments that are too large, or that the real one lacks, and can choose the wrong order."], "caution": "The crystal's structure or ground state is in some doubt; see the notes after the results.", "values": {"plasma_frequency_eV": 1.05, "rms_fermi_velocity_1e5_m_per_s": 1.62, "resistivity_times_mean_free_path_1e-16_ohm_m2": 76.6, "lowest_plasma_frequency_eV": 0.68, "highest_plasma_frequency_eV": 1.43, "resistivity_times_mean_free_path_along_best_axis_1e-16_ohm_m2": 38.1, "resistivity_times_mean_free_path_along_worst_axis_1e-16_ohm_m2": 226, "spin_polarisation_of_current_percent": 97}, "structure": {"cell": {"a": 7.169, "b": 4.078, "c": 8.398, "beta": 106.05}, "sites": [["Cs", "1a", 0, 0, 0], ["Cs", "1e", 0.5, 0.5, 0], ["Pa", "1f", 0, 0.5, 0.5], ["Pu", "1g", 0.5, 0, 0.5], ["S", "2m", 0.2219, 0, 0.6866], ["S", "2n", 0.26, 0.5, 0.3143]], "relaxed_in": "r²SCAN+rVV10", "starting_structure": "a calculated one from the Alexandria database"}, "ground_state": {"method": "r²SCAN+rVV10", "program": "dft", "energy_above_hull_meV_per_atom": 9, "magnetic_order": "ferromagnetic", "kind_of_order_is_decided_in_this_method": false}, "notes_on_the_results": {"notes": ["The plasma frequency is 1.43 eV along b, 0.90 at 14° from [10−1] and 0.68 at 5° from [101], with a root mean square of 1.05.", "The resistivity times λ is 38.1 × 10⁻¹⁶ Ω m² along b, 117 at 16° from a and 226 at 16° from the normal to the ab plane, with a harmonic mean of 76.6.", "The mean plasma frequency is 1.04 eV for the majority spin and 0.12 eV for the minority spin, which add in squares. In these sums the two spins have 0.47 and 0.01 states per eV and atom, with root-mean-square velocities of 1.62 and 1.57 × 10⁵ m/s. With one relaxation time, the current's spin polarisation is 97%, in favour of the majority spin.", "The remaining notes are on the crystal's structure and ground state.", "The magnetic order is undecided, since the lowest states are too close to rank with confidence.", "The magnetic order is in doubt, since the runs that ranked the orders may have filled the orbitals differently."]}, "run_times": {"this_property": ["r²SCAN+rVV10 single point with band energies, 5 runs (8 atoms, 360 k-points, spin-polarised): from 2.3 min (bands at 95 k-points) to 4.8 min (bands at 650 k-points) on 16 vCPUs, summing to 18 min.", "BoltzTraP2, band interpolation and Boltzmann transport, 3 runs (8 atoms, 9 bands): from 4 s (95 irreducible k-points) to 8 s (650 irreducible k-points) on 4 vCPUs (AMD EPYC), summing to 18 s.", "Together these used 4.9 vCPU-hours."]}}